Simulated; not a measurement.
{"material": "amorphous As₁₃Se₈₇", "family": "infrared chalcogenide glasses", "design": {"base": "Se", "second": "As", "second_percent": 13, "third": null, "third_percent": 0, "fourth": null, "fourth_percent": 0}, "nominal_atomic_percent": {"As": 13.0, "Se": 87.0}, "method": "One cell of this glass, which learned potentials quenched from the melt and DFT then relaxed. One cell's values scatter about the glass's. The melts were cooled under a load, which was chosen to bring six trial glasses near their measured densities. So fast a quench leaves more disorder than a real glass has, and the composition may really crystallise or unmix. VASP then calculated the cells in r²SCAN+rVV10 at one k-point, without spin. A learned potential proposes how the ions follow a strain or a field, and directions in which it slides are pinned. That can leave one cell's modulus a fifth too high. The moduli are Voigt's averages, an upper bound. Neighbours are counted within 0.4 Å of the sum of their covalent radii but not across four-membered rings, and their means are over the atoms. The mean bond length averages each kind of bond's median. The formation energy is from the elements' crystals and molecules, with no correction. The electrons' responses are plain r²SCAN's. The spectrum is of independent electrons on a finer mesh, with the empty bands raised by HSE06's shift. Tauc's line is fitted where α is 100,000 to 400,000 per cm. The index is at 1550 nm, from that spectrum alone. The index leaves out the defects' absorption, below the Tauc gap or under 0.25 eV in r²SCAN. A nearly gapless cell's index can be a fifth from the others'.", "check_against_measurements": {"summary": "Against measurements on chalcogenide films and glasses, this method's mean error, and its root-mean-square error in a change, were: density 3% low and 4% (32 cases, and 1 with no value); Young's modulus 14% low and 20% (32 cases); index 7% high and 11% (18 cases); dielectric constant κ 4% high and 24% (8 cases, and 2 with no value); Tauc gap 22% low and 29% (27 cases). Over amorphous materials of all sorts, they were 1% high and 2% for 50 bond lengths, and 1% high and 13% for 53 coordination numbers. Between like materials the Tauc gap did no better than predicting no change. There were too few cases to judge dielectric constant κ. No formation energy or thermal conductivity was compared.", "properties": {"density": {"bar": "met", "least_change_taken_as_resolved": "10%"}, "Young's modulus": {"bar": "missed, with an error in a change of 20%, against a bar of 13% and 44% for predicting no change", "least_change_taken_as_resolved": "22%"}, "refractive index": {"bar": "missed, with an error in a change of 11%, against a bar of 3.5% and 22% for predicting no change", "least_change_taken_as_resolved": "13%"}, "mean bond length": {"bar": "missed, with an error in a change of 2.7% among films, against a bar of 2% and 22% for predicting no change", "least_change_taken_as_resolved": "4%"}, "mean coordination number": {"bar": "missed, with an error in a change of 13% (15% among films), against a bar of 10% and 69% for predicting no change", "least_change_taken_as_resolved": "17%"}}, "failed": {"Tauc gap, between like materials": "an error in a change of 29%, against a bar of 9% and 24% for predicting no change"}}, "atoms_in_the_cell": {"As": 14, "Se": 89}, "density_g_per_cm3": 4.226, "youngs_modulus_gpa": 12.535, "mean_coordination": 2.136, "mean_bond_length_angstrom": 2.385, "formation_energy_ev_per_atom": 0.058, "bulk_modulus_gpa": 10.904, "shear_modulus_gpa": 4.79, "failures": [], "structure_from_the_learned_potential": {"cubic_cell_side_angstrom": 14.587, "positions_angstrom": {"As": [[1.927, 7.265, 7.333], [0.149, 0.422, 12.36], [2.809, 4.175, 8.562], [9.418, 9.595, 7.875], [6.438, 6.608, 5.797], [13.325, 9.493, 5.511], [11.292, 11.499, 2.492], [4.487, 13.573, 12.777], [0.4, 13.735, 4.253], [7.781, 4.287, 7.898], [10.674, 0.935, 7.315], [14.215, 10.405, 13.804], [8.689, 9.413, 1.025], [10.887, 5.727, 6.162]], "Se": [[3.797, 1.418, 0.397], [6.038, 3.486, 1.422], [10.727, 1.799, 2.423], [13.107, 11.843, 6.088], [0.158, 1.738, 14.393], [5.735, 8.355, 2.303], [4.558, 10.29, 1.698], [8.646, 9.529, 10.153], [0.229, 3.086, 3.176], [12.974, 1.632, 11.271], [5.494, 14.441, 3.11], [9.229, 0.686, 9.252], [0.378, 10.042, 9.015], [13.854, 0.687, 5.649], [1.3, 9.595, 2.382], [7.075, 1.171, 8.365], [11.641, 3.056, 7.969], [5.694, 12.49, 4.374], [7.807, 6.728, 7.761], [10.783, 12.226, 5.947], [8.31, 3.991, 1.509], [8.057, 12.938, 1.113], [1.246, 4.871, 11.945], [11.98, 12.781, 11.582], [11.028, 9.074, 4.891], [13.663, 9.386, 3.076], [5.464, 12.516, 7.901], [6.403, 4.014, 9.922], [8.831, 4.531, 3.725], [9.739, 3.809, 11.464], [3.382, 4.563, 10.989], [8.706, 7.869, 13.758], [6.552, 13.299, 11.534], [8.54, 2.173, 12.823], [5.204, 1.298, 13.114], [12.432, 0.192, 2.656], [4.281, 7.024, 8.042], [14.015, 6.965, 0.128], [13.052, 4.676, 2.636], [1.988, 1.218, 11.059], [6.057, 11.586, 10.072], [10.821, 8.688, 10.61], [4.655, 8.425, 9.819], [7.559, 11.063, 14.279], [3.703, 10.59, 13.092], [0.611, 11.667, 11.995], [7.84, 5.139, 11.403], [12.012, 13.194, 0.968], [4.619, 7.146, 11.87], [11.798, 6.899, 4.276], [7.596, 9.834, 6.22], [0.428, 3.734, 8.772], [1.14, 11.377, 0.875], [2.137, 2.955, 14.346], [0.133, 5.691, 10.05], [5.164, 5.304, 0.164], [2.461, 7.228, 4.998], [2.08, 10.183, 10.892], [4.097, 6.761, 1.609], [2.145, 4.334, 2.726], [7.433, 0.221, 6.256], [9.121, 1.716, 5.633], [12.221, 3.746, 5.782], [12.361, 6.794, 7.792], [12.214, 6.085, 13.458], [3.013, 4.916, 4.837], [10.188, 6.269, 0.063], [5.521, 9.175, 12.762], [12.552, 14.357, 9.907], [3.918, 1.056, 4.386], [9.812, 13.232, 12.222], [0.591, 8.306, 13.179], [1.425, 13.849, 7.829], [3.701, 2.07, 8.185], [1.997, 0.654, 3.113], [1.901, 12.683, 5.856], [9.955, 11.919, 8.117], [5.478, 10.332, 7.144], [1.35, 1.397, 6.914], [11.008, 9.989, 0.668], [6.086, 4.245, 6.189], [3.82, 11.23, 3.714], [11.768, 3.436, 1.102], [3.091, 13.772, 10.802], [11.021, 6.545, 9.719], [9.911, 0.563, 13.686], [8.936, 12.056, 3.054], [8.129, 6.735, 3.984], [1.804, 9.663, 7.236]]}}, "structure_relaxed_by_dft": {"cubic_cell_side_angstrom": 14.696, "positions_angstrom": {"As": [[1.835, 7.436, 7.858], [0.384, 0.744, 12.58], [2.577, 4.379, 8.448], [9.052, 9.737, 7.532], [6.45, 6.566, 5.796], [13.388, 9.531, 5.493], [11.293, 11.428, 1.926], [4.563, 14.016, 12.945], [0.449, 13.665, 4.404], [7.681, 4.212, 7.925], [10.541, 0.797, 7.637], [14.572, 10.562, 14.033], [9.139, 9.032, 0.411], [10.936, 5.799, 6.506]], "Se": [[3.821, 1.533, 0.689], [6.263, 3.537, 1.599], [10.896, 1.575, 2.439], [13.039, 11.869, 6.084], [0.281, 2.08, 14.626], [6.186, 8.558, 2.405], [4.698, 10.248, 1.701], [8.507, 9.839, 9.892], [0.211, 3.081, 3.405], [13.192, 1.918, 11.695], [5.537, 14.437, 3.071], [8.773, 0.534, 9.303], [0.203, 10.412, 9.095], [13.855, 0.548, 5.65], [1.338, 9.471, 2.451], [6.826, 1.234, 8.157], [11.648, 2.891, 8.266], [5.913, 12.483, 4.314], [7.66, 6.69, 7.878], [10.791, 12.278, 5.485], [8.55, 4.088, 1.594], [7.885, 12.439, 0.198], [1.264, 5.102, 12.073], [12.255, 13.13, 11.448], [11.132, 9.003, 4.876], [13.757, 9.421, 3.066], [5.548, 12.688, 8.189], [6.27, 3.854, 9.897], [9.049, 4.6, 3.818], [9.71, 3.681, 11.459], [3.324, 4.958, 11.002], [9.288, 7.418, 13.337], [6.608, 13.351, 11.825], [8.643, 2.126, 12.99], [5.348, 1.473, 13.59], [12.562, 14.616, 2.555], [4.31, 7.199, 8.063], [14.355, 7.105, 0.245], [13.106, 4.534, 2.787], [2.219, 1.676, 11.337], [5.297, 11.824, 10.589], [10.81, 9.529, 10.28], [4.821, 8.66, 9.764], [7.851, 10.435, 13.58], [4.175, 10.559, 12.909], [0.931, 11.93, 12.28], [7.801, 4.991, 11.333], [12.212, 13.233, 0.659], [4.979, 7.052, 11.677], [11.944, 6.799, 4.551], [7.01, 9.727, 6.216], [0.283, 3.781, 8.931], [1.437, 11.347, 1.049], [2.308, 3.206, 0.009], [14.517, 5.649, 10.271], [5.154, 5.404, 0.732], [1.701, 7.135, 5.484], [1.931, 10.389, 10.84], [4.705, 6.737, 2.62], [2.124, 4.409, 3.056], [7.402, 0.406, 6.023], [9.291, 1.743, 5.776], [12.197, 3.75, 6.141], [12.435, 7.013, 8.029], [12.795, 5.891, 13.625], [2.751, 4.994, 5.233], [10.665, 5.953, 14.591], [5.543, 8.748, 13.288], [12.769, 0.269, 10.049], [4.016, 0.917, 4.43], [10.041, 13.426, 12.075], [0.755, 8.437, 13.335], [1.231, 14.009, 7.987], [3.502, 2.318, 8.124], [2.016, 0.552, 3.285], [2.002, 12.858, 6.101], [9.588, 12.108, 7.486], [5.098, 10.561, 7.406], [1.098, 1.408, 6.969], [11.308, 9.993, 14.684], [6.13, 4.185, 6.093], [4.059, 11.144, 3.787], [11.986, 3.24, 1.173], [3.31, 14.361, 10.854], [11.278, 7.241, 10.074], [10.088, 0.498, 13.729], [8.855, 11.856, 2.22], [8.337, 6.794, 4.143], [1.682, 9.822, 7.401]]}}, "run_times": ["melt and quench on a learned NEP in LAMMPS, and an anneal on PET-MAD-S 1.6, 6 runs (97 to 104 atoms): 634 to 1,070 s each on 4 vCPUs (AMD EPYC, Intel Xeon).", "r²SCAN+rVV10 relaxation in VASP, 6 runs (97 to 104 atoms): 883 to 2,355 s each on 16 vCPUs (AMD EPYC, Intel Xeon).", "r²SCAN response to a field in VASP, 4 runs (97 to 104 atoms): 2,349 to 4,725 s each on 16 vCPUs (AMD EPYC, Intel Xeon).", "r²SCAN+rVV10 force constants in VASP, 4 runs (97 to 104 atoms): 482 to 863 s each on 16 vCPUs (AMD EPYC, Intel Xeon).", "r²SCAN+rVV10 elastic constants in VASP, 6 runs (97 to 104 atoms): 989 to 1,861 s each on 16 vCPUs (AMD EPYC, Intel Xeon).", "HSE06 levels in VASP, 4 runs (97 to 104 atoms): 158 to 245 s each on 16 vCPUs (AMD EPYC).", "r²SCAN optical spectrum in VASP, 4 runs (97 to 104 atoms): 459 to 831 s each on 16 vCPUs (AMD EPYC, Intel Xeon)."]}